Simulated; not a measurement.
{"formula": "Mg6PdPt5", "space_group": "Cmmm", "property": "relaxed structure and formation energy", "method": {"name": "r²SCAN", "program": "our DFT code", "known_error": "On alloys and other crystals with few anions or none in our tests, it missed measured formation enthalpies by 0.05 eV per atom and volumes by 1.5% on average. Its competing phases and elements may have used any of our builds. Put on one zero, their energies agreed within 0.13 meV per atom in nine of ten, but about one magnetic run in fifty ended in another state."}, "notes": ["A learned potential took the relaxation's first steps, and DFT finished it. No distortion of lower symmetry was looked for, except any that an order of spins or orbitals brings, so the crystal may be unstable against one.", "The values with spin–orbit coupling rest on a further run, with no atom moved. All the others leave it out. In our tests on six compounds, our DFT code and VASP differed by 0.01 eV per atom on average in the coupling's effect on the formation energy.", "The hull is built from a list of measured and predicted phases of these elements, in the same method. Most of those were relaxed by a learned potential and then loosely by DFT, which in a few left the potential's cell as it was.", "In our tests the cohesive energies of 22 transition metals missed by 0.4 eV per atom on average, and a compound carries its elements' errors in proportion.", "The states at the Fermi level are averaged over about 0.1 eV.", "A label such as Mg1 counts that element's sites, in the structure's order.", "The formation energy is relative to hcp Mg, fcc Pd (ferromagnetic in r²SCAN, unlike the real metal; the moments lower that metal by about 10 meV per Pd atom) and fcc Pt.", "Our list of phases has no other structure of this formula, so none was compared."], "structure": {"cell": {"a": 4.231, "b": 12.692, "c": 6.917}, "sites": [["Mg", "4k", 0, 0, 0.2504], ["Mg", "8n", 0, 0.3328, 0.2506], ["Pd", "2b", 0.5, 0, 0], ["Pt", "2c", 0.5, 0, 0.5], ["Pt", "4i", 0, 0.1666, 0], ["Pt", "4j", 0, 0.1665, 0.5]], "relaxed_in": "r²SCAN", "before_relaxation": {"source": "a calculated one from the Alexandria database", "space_group": "Cmmm", "cell": {"a": 4.267, "b": 12.78, "c": 6.992}, "sites": [["Mg", "4k", 0, 0, 0.2505], ["Mg", "8n", 0, 0.3329, 0.2507], ["Pd", "2b", 0.5, 0, 0], ["Pt", "2c", 0.5, 0, 0.5], ["Pt", "4i", 0, 0.1665, 0], ["Pt", "4j", 0, 0.1666, 0.5]]}}, "values": {"formation_energy_eV_per_atom": -0.883, "energy_above_hull_meV_per_atom": 1, "cohesive_energy_eV_per_atom": 4.45, "band_gap_eV": 0.0, "states_at_fermi_level_per_eV_per_atom": 0.2, "unenhanced_sommerfeld_coefficient_mJ_per_K2_per_mol_of_atoms": 0.47, "density_g_per_cm3": 10.98, "volume_Å3_per_atom": 15.48, "magnetic_order": "none", "formation_energy_with_spin_orbit_eV_per_atom": -0.848, "band_gap_with_spin_orbit_eV": 0.0, "states_at_fermi_level_with_spin_orbit_per_eV_per_atom": 0.21, "dimensions_of_bonding": 3, "is_polar": false, "nearest_neighbours_Å": {"Mg–Pd": 2.73, "Mg–Pt": 2.73}, "neighbours": {"Mg1": "6 Pt at 2.73 Å, 2 Pd at 2.73 Å and 4 Mg at 3.00 Å [cuboctahedron]", "Mg2": "7 Pt (5 at 2.73 and 2 at 2.74 Å), 1 Pd at 2.74 Å and 4 Mg (2 at 2.98 and 2 at 3.00 Å) [cuboctahedron]", "Pd": "8 Mg (4 at 2.73 and 4 at 2.74 Å) and 4 Pt at 2.99 Å [cuboctahedron]", "Pt1": "8 Mg at 2.73 Å and 4 Pt at 2.99 Å [cuboctahedron]", "Pt2": "8 Mg (4 at 2.73 and 4 at 2.74 Å), 2 Pd at 2.99 Å and 2 Pt at 2.99 Å [cuboctahedron]", "Pt3": "8 Mg at 2.73 Å and 4 Pt at 2.99 Å [cuboctahedron]"}, "lowest_mixture_of_other_formulas": [{"formula": "MgPt", "space_group": "P4/mmm", "share_of_atoms": 0.667, "formation_energy_eV_per_atom": -0.912, "structure_is_by_analogy": true}, {"formula": "Mg2PdPt", "space_group": "I4/mmm", "share_of_atoms": 0.333, "formation_energy_eV_per_atom": -0.829, "structure_is_from": "OQMD"}], "energy_above_that_mixture_meV_per_atom": 1}, "notes_on_the_results": {"notes": ["The relaxed crystal is itself among the listed phases, one from Alexandria.", "No lower state came from starting with parallel spins."]}, "run_times": {"relaxation_and_ground_state": ["The learned potential PET-MAD, first guess at the structure, which DFT may not use (12 atoms): 16 s on 4 vCPUs (AMD EPYC).", "Our DFT code, r²SCAN single point, 5 runs (12 atoms): from 13 s (162 k-points, light settings) to 22 s (480 k-points) on 4 vCPUs (AMD EPYC), summing to 89 s.", "Our DFT code, r²SCAN relaxation, 2 runs (12 atoms): 11 s (192 k-points, 6 steps) and 18 s (480 k-points, 5 steps) on 16 vCPUs (AMD EPYC).", "Our DFT code, r²SCAN single point with band energies (12 atoms, 216 k-points, bands at 208 k-points): 13 s on 16 vCPUs (AMD EPYC).", "Our DFT code, r²SCAN single point with density of states (12 atoms, 144 k-points, 1,152-point k-mesh for the density of states): 10 s on 16 vCPUs (AMD EPYC).", "Our DFT code, r²SCAN+SOC single point with density of states (12 atoms, 144 k-points, 1,152-point k-mesh for the density of states): 32 s on 16 vCPUs (AMD EPYC).", "Together these used 29 vCPU-minutes."]}}